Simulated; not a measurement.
{"formula": "Al0.733Ru0.267P", "space_group": "F-43m", "property": "random alloy", "of": {"alloy": "Al1-xRuxP", "x": 0.267}, "method": {"name": "r²SCAN on a special quasirandom cell of 60 atoms, at 0 K and without the entropy of mixing", "program": "The DFT code, and icet 4.0 for the arrangement", "known_error": "We have no test on such alloys, and in our tests on eight alloys of two metals, the mixing energy missed the measured or fitted one by 17 meV per atom on average, and by 48 in Cu–Au."}, "notes": ["The distances are means over each shared site's 4 nearest atoms.", "The formation energy is relative to fcc Al, hcp Ru and black P (measured enthalpies usually start from red P or else from white P, which lies higher)."], "caution": "Some of these results are doubtful; see the notes after them.", "structure": {"cell": {"a": 5.413}, "sites": [[{"Al": 0.733, "Ru": 0.267}, "4a", 0, 0, 0], ["P", "4c", 0.25, 0.25, 0.25]], "relaxed_in": "r²SCAN", "starting_structure": "one between the relaxed AlP and RuP, both begun in the structure of AlP, which is a measured one from the Crystallography Open Database"}, "values": {"mixing_energy_meV_per_atom": 156.1, "interaction_parameter_eV_per_shared_site": 1.597, "formation_energy_eV_per_atom": -0.492, "net_spin_moment_μB_per_atom": 0.0, "density_g_per_cm3": 3.26, "volume_Å3_per_atom": 19.82, "volume_above_vegards_law_percent": 0.7, "mean_nearest_neighbour_distances_Å": {"Al–P": 2.37, "Ru–P": 2.27}}, "ground_state": {"method": "r²SCAN", "program": "dft", "energy_above_hull_meV_per_atom": 240}, "notes_on_the_results": {"notes": ["The cell has no gap in r²SCAN, so HSE06 wasn't run.", "Among measured and predicted phases the hull is of AlP (F-43m), RuP2 (Pnnm) and Ru2Al3 (I4/mmm), and lies 84 meV per atom below the end members in this structure, from which the mixing energy is taken.", "The mixing energy takes the end members on the cell's own k-points, and would be 156.2 meV per atom with them on their usual meshes. In our tests on small cells of metals, the k-points left errors of up to 4 meV per atom in the mixing energy.", "Neither end member was found to have moments, and the cell was started with parallel spins on Ru. Another cell, which was started without spin, gave a mixing energy of 156.2 meV per atom, at x = 0.267. No other start was tried, so a lower state may exist.", "The structure is the supercell's average, in AlP's symmetry, and the atoms lie up to 0.21 Å from its sites. A learned potential took the relaxation's first steps, and DFT finished it."]}, "run_times": {"this_property": ["The learned potential PET-MAD, first guess at the structure, which DFT may not use, 2 runs (2 atoms): 13 to 14 s each on 4 vCPUs (AMD EPYC).", "r²SCAN single point, 2 runs (2 atoms): 3 s (6×6×6 k-mesh, spin-polarised) and 4 s (1,024 k-points) on 4 vCPUs (Intel Xeon).", "r²SCAN relaxation (2 atoms, 6×6×6 k-mesh, 4 steps): 3 s on 4 vCPUs (Intel Xeon).", "r²SCAN single point with band energies, 4 runs (2 atoms, 6×6×6 k-mesh): from 3 s (bands at 27 k-points) to 4 s (bands at 68 k-points) on 4 vCPUs (Intel Xeon), summing to 13 s.", "r²SCAN single point, 7 runs (2 atoms): from 5 s (7×7×7 k-mesh, spin-polarised) to 17 s (2,880 k-points) on 4 vCPUs (AMD EPYC), summing to 60 s.", "r²SCAN single point, 2 runs (60 atoms, 96 k-points): 1.9 min and 5.9 min (spin-polarised) on 16 vCPUs (AMD EPYC).", "r²SCAN relaxation, 5 runs (2 atoms): from 5 s (1,024 k-points, 2 steps) to 11 s (18×18×18 k-mesh, 4 steps) on 4 vCPUs (AMD EPYC), summing to 45 s.", "r²SCAN relaxation, 3 runs (60 atoms, 36 k-points, 6 steps): from 95 s to 6.2 min (spin-polarised) on 16 vCPUs (AMD EPYC), summing to 14 min.", "r²SCAN single point with band energies (2 atoms, 11×11×11 k-mesh, bands at 199 k-points): 7 s on 4 vCPUs (AMD EPYC).", "The learned potential PET-OMat, relaxations of the shaken end members, with the choice of their supercell (60 atoms): 31 s on 4 vCPUs (AMD EPYC).", "icet and the learned potential PET-OMat, search for a special quasirandom structure, and its relaxation to start DFT from (60 atoms): 51 s on 4 vCPUs (AMD EPYC).", "Together these used 6.0 vCPU-hours.", "Its runs, timed or not, include those on its pure end members."]}}